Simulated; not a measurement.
{"formula": "RbV3O8", "space_group": "P2_1/m", "property": "orbital make-up of the electronic states", "method": {"name": "r²SCAN, with Löwdin's projections of the states", "program": "our DFT code", "known_error": "In our tests on 61 crystals, our DFT code and VASP agreed within 0.05 eV on a centre and 1 point on a share nine times in ten, but another choice of orbitals often changes a share by 10 to 60% of itself, and typically moves a centre by 0.1 eV, or by 0.3 for an early metal's d and 0.7 for a metal's p."}, "notes": ["Our DFT code projects the states on free atoms' orbitals, made orthogonal by Löwdin's method, and our own script averages over energy, so counts and shares are approximate.", "A shell's centre is the mean energy of the middle 80% of its filled states, over all its element's atoms, and its marks are the means around their 10% and 90% points. Its count includes its share of the bonds, so a formally empty shell has one too.", "What a shell has below the lowest energy that is counted, as in the 2s bands of N, O and F, is left out, so its count can be short.", "Energies are from the valence-band top, and states are counted down to −12 eV, or −17 for Rb 4p. A shell may have gaps between its marks, so its centre is a mean and needn't be a level. Weight in a distant band can pull a mark far out, and the centre too.", "The shares of the highest filled and the lowest empty state are means over any states that are degenerate with them. Those within 0.3 eV can differ, since a flatter band nearby can outweigh that state.", "The rest of the states lies in shells that aren't named, such as most elements' outer s, or in no orbital, as between the atoms. Most metals' empty p shells aren't projected on, so their neighbours' counts and shares take in part of that weight.", "These states are calculated without spin–orbit coupling, which would split Rb 4p.", "The remaining notes are on the crystal's structure and ground state.", "In our tests on thirteen oxides of pentavalent V, the gap in r²SCAN was from 13% narrower than the measured one to 30% wider, and more often wider."], "caution": "The crystal's structure or ground state is in some doubt; see the notes after the results.", "values": {"filled_shells": {"Rb 4p": {"electrons_per_atom": 6.0, "centre_eV": -8.01, "lower_mark_eV": -8.1, "upper_mark_eV": -7.9}, "V 3d": {"electrons_per_atom": 2.9, "centre_eV": -3.14, "lower_mark_eV": -4.6, "upper_mark_eV": -1.4}, "O 2p": {"electrons_per_atom": 4.7, "centre_eV": -2.22, "lower_mark_eV": -4.3, "upper_mark_eV": -0.5}}, "shares_within_0.3_eV_of_the_valence_band_top_percent": {"O 2p": 95, "V 3d": 4, "the rest": 1}, "shares_within_0.3_eV_of_the_conduction_band_bottom_percent": {"V 3d": 81, "O 2p": 17, "the rest": 2}, "shares_of_the_highest_filled_state_percent": {"O 2p": 93, "V 3d": 6, "the rest": 1}, "shares_of_the_lowest_empty_state_percent": {"V 3d": 84, "O 2p": 14, "the rest": 2}}, "structure": {"cell": {"a": 5.01, "b": 8.426, "c": 7.934, "beta": 97.01}, "sites": [["Rb", "2e", 0.0571, 0.25, 0.4391], ["V", "2e", 0.0768, 0.25, 0.9296], ["V", "4f", 0.4386, 0.5548, 0.1814], ["O", "2e", 0.4189, 0.25, 0.749], ["O", "2e", 0.8871, 0.25, 0.0759], ["O", "4f", 0.1138, 0.6006, 0.2237], ["O", "4f", 0.3186, 0.088, 0.9949], ["O", "4f", 0.435, 0.5627, 0.6729]], "relaxed_in": "r²SCAN", "starting_structure": "a calculated one from the Materials Project"}, "ground_state": {"method": "r²SCAN", "program": "our DFT code", "energy_above_hull_meV_per_atom": 0, "magnetic_order": "none"}, "notes_on_the_results": {"notes": ["The highest energy at which Rb 4p holds most of the states is −7.92 eV, and the next band begins 2.80 eV above that.", "The remaining notes are on the crystal's structure and ground state.", "Learned potentials relaxed some other structures of this formula and put them higher, and DFT didn't calculate them, so one may still be lower."]}, "run_times": {"this_property": ["Our DFT code, r²SCAN single point with density of states (24 atoms, 60 k-points, 539-point k-mesh for the density of states): 37 s on 16 vCPUs (AMD EPYC)."]}}